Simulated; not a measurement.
{"formula": "SbO2F", "space_group": "Cc", "property": "piezoelectric response", "method": {"name": "r²SCAN, from the Berry phases and stresses of strained cells, the Born charges and the vibrations at Γ, at 0 K", "program": "dft", "known_error": "In our tests of r²SCAN on three crystals like wurtzite, d₃₃ was 2 to 20% from the measured one, and a soft crystal's coefficients, or those whose electrons' and atoms' parts largely cancel, can be much further off."}, "notes": ["The coefficients are the independent ones of one domain, in Voigt's notation, with x along a and y in the plane of a and b. e is for a held strain, and d for a free crystal. Both change sign in the inverted crystal.", "The values leave out spin–orbit coupling.", "The remaining notes are on the crystal's structure and ground state.", "The gap in r²SCAN is typically 20 to 30% too narrow, by our tests."], "caution": "The crystal's structure or ground state is in some doubt; see the notes after the results.", "structure": {"cell": {"a": 8.618, "b": 5.17, "c": 5.468, "beta": 124.58}, "sites": [["Sb", "4a", 0, 0.2185, 0], ["O", "4a", 0.0665, 0.0781, 0.7489], ["O", "4a", 0.2403, 0.3804, 0.2622], ["F", "4a", 0.4315, 0.0559, 0.7495]], "relaxed_in": "r²SCAN", "starting_structure": "a calculated one from the Materials Project"}, "values": {"largest_longitudinal_e_C_per_m2": 0.49, "largest_longitudinal_d_pC_per_N": 5.6, "largest_shear_d_pC_per_N": 10.4, "size_of_hydrostatic_d_pC_per_N": 0.7, "largest_longitudinal_g_mV_m_per_N": 45.1, "largest_thickness_coupling_k2_percent": 1.2, "largest_shear_thickness_coupling_k2_percent": 3.7, "largest_clamped_film_e31f_C_per_m2": 0.75, "largest_harvesting_figure_GPa": 4.6, "e_C_per_m2": {"e11": -0.03, "e12": 0.09, "e13": -0.08, "e15": -0.25, "e24": 0.04, "e26": 0.25, "e31": -0.14, "e32": 0.12, "e33": 0.23, "e35": 0.54}, "d_pC_per_N": {"d11": 1.0, "d12": -0.1, "d13": -0.3, "d15": -2.6, "d24": 2.7, "d26": 5.0, "d31": -4.4, "d32": 3.6, "d33": 0.4, "d35": 8.5}, "elastic_constants_GPa": {"C11": 152, "C12": -10.4, "C13": 68.0, "C22": 135, "C23": 63.2, "C33": 199, "C44": 98.6, "C55": 116, "C66": 74.1, "C15": 62.7, "C25": -51.0, "C35": 26.6, "C46": -43.8}}, "ground_state": {"method": "r²SCAN", "program": "dft", "energy_above_hull_meV_per_atom": 24, "magnetic_order": "none"}, "notes_on_the_results": {"notes": ["The longitudinal e is largest in size along (x, y, z) = (−0.73, 0.00, 0.69), at −0.49 C/m². Of that, +0.07 comes from the electrons with the atoms held, and −0.56 from the atoms' shifts, to which the vibration at 795 cm⁻¹ (94% O, by kinetic energy) gives −0.44.", "A plate's most nearly longitudinal thickness vibration has a coupling k² of up to 1.2%, with the plate's normal along (x, y, z) = (−0.89, 0.00, 0.45). Along it, the static permittivity with the cell held is 12.5, and the stiffness against stretching is 113 GPa. A shear thickness vibration's k² is up to 3.7%, with the normal along (x, y, z) = (−0.39, 0.21, 0.90). Its motion is along (x, y, z) = (0.95, 0.18, 0.27), with an e of 0.54 C/m² in size and a stiffness at zero field of 61.4 GPa. The static permittivity along that normal is 13.9.", "In a film that its substrate holds in the plane, the transverse coefficient e₃₁,f, which is the charge on its faces for a stretch in the plane, is up to 0.75 C/m² in size, with the film's normal along (x, y, z) = (−0.77, 0.00, 0.64). With that normal, e₃₁,f is +0.75 C/m² for a stretch along (x, y, z) = (0.64, 0.00, 0.77), against +0.18 for one across that. Of the +0.75, −0.10 comes from the electrons with the atoms held, and +0.85 from the atoms' shifts, to which the vibration at 211 cm⁻¹ (42% O, 29% F and 29% Sb, by kinetic energy) gives +0.62. The harvesting figure e₃₁,f²/ε is up to 4.6 GPa, with the normal along (x, y, z) = (−0.78, 0.00, 0.63), where the film's relative permittivity is 13.7.", "In size, the largest longitudinal d is 5.6 pC/N, along (x, y, z) = (−0.73, 0.00, 0.68). The largest voltage coefficient g of a plate with electrodes on its faces, which is d over the free crystal's permittivity, both along its normal, is 45.1 mV m/N, along (x, y, z) = (−0.78, 0.00, 0.63). The largest shear coefficient of any cut is 10.4 pC/N in size, with the field along (x, y, z) = (−0.28, 0.35, 0.89), and the shear in a plane that contains the field. The hydrostatic coefficient, which is the polarisation that an equal pressure on all sides gives, is 0.7 pC/N in size.", "The remaining notes are on the crystal's structure and ground state.", "The crystal lies 24 meV per atom above another structure of this formula, one from our own calculations in space group P2_1/c, whose strongest bonds, judged by their lengths, form layers."]}, "run_times": {"this_property": ["r²SCAN DFPT Γ-point phonons, permittivity and Born charges with their ground state (8 atoms, 144 k-points, further k-points of its own for the field's response): 36 s on 16 vCPUs (Intel Xeon).", "r²SCAN single point with Berry-phase polarisation, 9 runs (8 atoms, 5×5×5 k-mesh): 6 to 19 s each on 4 vCPUs, summing to 1.7 min.", "Together these used 16 vCPU-minutes."]}}